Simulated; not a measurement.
{"formula": "Sr2Pd4Sb3P", "space_group": "P-4m2", "property": "orbital make-up of the electronic states", "method": {"name": "r²SCAN, with Löwdin's projections of the states", "program": "our DFT code", "known_error": "In our tests on 61 crystals, our DFT code and VASP agreed within 0.05 eV on a centre and 1 point on a share nine times in ten, but another choice of orbitals often changes a share by 10 to 60% of itself, and typically moves a centre by 0.1 eV, or by 0.3 for an early metal's d and 0.7 for a metal's p."}, "notes": ["Our DFT code projects the states on free atoms' orbitals, made orthogonal by Löwdin's method, and our own script averages over energy, so counts and shares are approximate.", "A shell's centre is the mean energy of the middle 80% of its filled states, over all its element's atoms, and its marks are the means around their 10% and 90% points. Its count includes its share of the bonds, so a formally empty shell has one too.", "Energies are from the Fermi level, and states are counted down to −12 eV, or −17 for Sb 5s, Sb 5p and P 3p. A shell may have gaps between its marks, so its centre is a mean and needn't be a level. Weight in a distant band can pull a mark far out, and the centre too.", "Densities of states are of both spins, and are converged to about 5%, except beside narrow peaks and in dips. Those at the Fermi level are averaged over about 0.1 eV, so beside a steep edge they take in its tail.", "The rest of the states lies in shells that aren't named, such as most elements' outer s, or in no orbital, as between the atoms. Most metals' empty p shells aren't projected on, so their neighbours' counts and shares take in part of that weight.", "The empty d shell of Sr is projected on for the shares, and not for the counts.", "The d shell of Sr is wide enough to take in part of the neighbours' states, so its weight at the Fermi level can be too high.", "These states are calculated without spin–orbit coupling, which would split Sb 5p."], "values": {"filled_shells": {"Pd 4d": {"electrons_per_atom": 9.4, "centre_eV": -3.33, "lower_mark_eV": -4.9, "upper_mark_eV": -1.6}, "Sb 5s": {"electrons_per_atom": 1.7, "centre_eV": -9.7, "lower_mark_eV": -10.8, "upper_mark_eV": -4.0}, "Sb 5p": {"electrons_per_atom": 3.7, "centre_eV": -3.22, "lower_mark_eV": -5.3, "upper_mark_eV": -0.5}, "P 3p": {"electrons_per_atom": 3.8, "centre_eV": -3.34, "lower_mark_eV": -5.7, "upper_mark_eV": -0.8}}, "states_at_the_fermi_level_per_eV_per_atom": 0.45, "mean_states_per_eV_per_atom_in_ranges_from_the_fermi_level": {"−1.5 to 0 eV": 0.57, "−0.3 to 0 eV": 0.54, "0 to 0.3 eV": 0.36, "0 to 1.5 eV": 0.34}, "shares_at_the_fermi_level_percent": {"Sb 5p": 36, "Pd 4d": 28, "Sr 4d": 16, "P 3p": 10, "Sb 5s": 3, "the rest": 8}, "states_at_the_fermi_level_per_eV_per_atom_of_its_element": {"Sr 4d": 0.35, "Pd 4d": 0.31, "Sb 5s": 0.04, "Sb 5p": 0.54, "P 3p": 0.43}}, "structure": {"cell": {"a": 4.606, "c": 10.495}, "sites": [["Sr", "2g", 0, 0.5, 0.2549], ["Pd", "1a", 0, 0, 0], ["Pd", "1b", 0.5, 0.5, 0], ["Pd", "2g", 0, 0.5, 0.6145], ["Sb", "1c", 0.5, 0.5, 0.5], ["Sb", "2g", 0, 0.5, 0.8677], ["P", "1d", 0, 0, 0.5]], "relaxed_in": "r²SCAN", "starting_structure": "a calculated one from the Alexandria database"}, "ground_state": {"method": "r²SCAN", "program": "our DFT code", "energy_above_hull_meV_per_atom": 48, "magnetic_order": "none"}, "notes_on_the_results": {"notes": ["Within 1.5 eV of the Fermi level the density of states, per eV and atom and averaged over about 0.1 eV, is highest (0.75) at −1.00 eV. Within 1.5 eV of the Fermi level it is lowest (0.25) at the upper end of that range."]}, "run_times": {"this_property": ["Our DFT code, r²SCAN single point with density of states, 2 runs (10 atoms, 256 k-points, 1,372-point k-mesh for the density of states): 40 to 48 s each on 16 vCPUs (AMD EPYC).", "Of these, the runs added for the analysis of the shells (methods run: r²SCAN) used 13 vCPU-minutes.", "Of these, the runs added for the analysis of the Fermi level (methods run: r²SCAN) used 11 vCPU-minutes.", "A calculation may also rest on runs that weren't added for it."]}}